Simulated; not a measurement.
{"film": "amorphous SiOₓ with x = 1.75", "guest": "Rb", "charge": "+1", "method": "Plane-wave PAW DFT in our DFT code, at Γ, in fixed periodic cells with one added atom of the guest. Many starts were proposed by a learned potential, and r²SCAN found every structure here, with a cutoff of 330 eV, coarse grids and a held total spin. Energies are single points at those structures, with a free spin and the program's search for lower electronic states, in r²SCAN, r²SCAN+rVV10 and PBEsol at 570 eV, and in HSE06 and DD-PBE0 at 510 eV. (The cutoffs are smooth, and the program's warnings quote their upper ends, 10% higher.) Another method may prefer another site, spin or path than r²SCAN's. DD-PBE0 is PBE0 with 1/ε∞ of exact exchange, here 0.43. A full shell with a wide gap was tested for a magnetic state only in r²SCAN. There is no spin–orbit coupling, and no thermal or zero-point term. A cell's highest filled and lowest empty Kohn–Sham levels are given where they lie at the guest, shifted for its images, which can put them outside the gap.", "cells": "The film is modelled by 5 periodic cells, with no surface, which were chosen from 12 for a low energy and a wide gap. Each was built from chosen groups, with no dangling bond, by Wooten, Winer and Weaire's bond switching on our own rough springs, at a chosen 2.2 g/cm³, so its chemistry is assumed, and a deposited film has more defects. The learned potential PET-MAD-S 1.6 then relaxed each, with or without a brief anneal, and kept whichever of 30 or more local disturbances lowered it, and r²SCAN+rVV10 relaxed it to zero stress. This record uses 2 of them.", "check_against_measurements": "This film and charge haven't been checked. In the method's main check, which it missed, singly charged ions' barriers in SiO₂ and As₂Se₃ were about a quarter too low. Six looser comparisons were from 56% too low to 31% too high, and four disputed or doubtful measurements were missed by factors of 2 to 9.", "known_errors": "Cells' barriers scatter by a median 21% of their mean. A missed chain leaves a barrier too high, and a missed site too low. Searched twice as hard from another seed, 11 barriers under 2.8 eV moved by a mean of 7% (37% at worst). Higher ones are usually too high: 11 moved by a mean of 12% (39% at worst), mostly downwards. The RPA, at r²SCAN's structures, differed from 113 full shells' barriers by a mean of 4%, and VASP's r²SCAN from 14 barriers by 1%. In cells four times as large, 9 barriers at charge +1 moved by a mean of 1.4%, and 3 other saddles weren't found again. Real films have rarer and deeper traps, and other defects, than a few small cells do.", "film_alone": {"atoms_in_a_cell": {"Si": 40, "O": 70}, "density_g_per_cm3": 2.28, "r²SCAN_permittivity_at_Γ_as_a_median_of_three_cells": {"static": 4.16, "optical": 2.35}, "gap_at_Γ_eV": {"r²SCAN": 4.88, "r²SCAN+rVV10": 4.83, "PBEsol": 4.38, "HSE06": 5.78, "DD-PBE0": 8.06}}, "definitions": "A cell's barrier is the highest top on the lowest chain of hops found that takes the guest from its lowest site to a site at least 10 Å away, and counts from the lowest site. The search, in r²SCAN, pulled the guest from the low sites in many directions, ran elastic bands between some of them, converged the saddles that mattered, and relaxed to both sides of each. The other methods were run only at the first site and r²SCAN's one or two highest tops, so they can miss their own highest. It's that atom's own barrier, with no field and no other defect. The charge is the whole cell's, and the barrier has no correction for its images. The film's strain energy is that of its atoms as they stand, with the guest taken away, over the untouched film. Its lasting change compares the last site with the first, each emptied and relaxed. Two of the film's atoms count as bonded up to 0.33 Å over their covalent radii's sum, unless both are Si, Ge, B or P and they share two or more N, O or C neighbours. A bond is listed as broken or made only if their distance also changes by over 0.5 Å, and a metal's contacts with metals, Si or Ge aren't listed.", "this_charge's_mean_energy_over_the_stablest_at_mid-gap_eV": {"r²SCAN": 0.0, "HSE06": 0.0}, "mean_barrier_eV": {"r²SCAN": 1.44, "r²SCAN+rVV10": 1.43, "PBEsol": 1.3, "HSE06": 1.44, "DD-PBE0": 1.32}, "methods_spread_percent_of_r²SCAN's": 10, "methods_agree_on_the_cells'_order": true, "rates": {"about": "log₁₀ of the rate a second of such a move, from each method's mean barrier, with an assumed prefactor of 10¹³ a second, no field, and the film and the charge unchanged. An error of 0.2 eV is 1.5 powers of ten at 400 °C.", "100 °C": {"r²SCAN": -6.4, "r²SCAN+rVV10": -6.3, "PBEsol": -4.6, "HSE06": -6.4, "DD-PBE0": -4.8, "r²SCAN's_slowest_and_fastest_cells": [-14.7, 1.7]}, "400 °C": {"r²SCAN": 2.2, "r²SCAN+rVV10": 2.3, "PBEsol": 3.3, "HSE06": 2.2, "DD-PBE0": 3.1, "r²SCAN's_slowest_and_fastest_cells": [-2.3, 6.7]}}, "by_cell": {"cell 1": {"search": "170 pulls and 1 bands met 11 sites and 10 converged saddles, in 5,728 force calls, until nothing was left to try.", "barrier_eV": {"r²SCAN": 2.05, "r²SCAN+rVV10": 2.04, "PBEsol": 1.83, "HSE06": 2.02, "DD-PBE0": 1.87}, "r²SCAN": {"lowest_site": {"film's_bonds_changed": "none", "neighbours_Å": "O 3.05, O 3.07, O 3.07, O 3.09, O 3.11, O 3.21, O 3.26, O 3.31", "cell's_moment_μB": 0, "film's_strain_energy_eV": 0.22, "atoms_within_3.6_Å_of_the_guest_xyz": "O -3.01 0.21 0.42; O -1.10 -2.51 1.38; O 2.25 0.09 -2.09; O 1.46 -2.35 1.37; O 0.31 3.03 -0.64; O 0.97 -2.04 -2.28; O 3.19 0.53 0.36; O -2.16 2.41 -0.71; Si 0.24 -3.41 1.11"}, "highest_top": {"distance_from_the_lowest_site_Å": 4.4, "film's_bonds_changed_since_then": "none", "neighbours_Å": "O 2.57, O 2.58, O 2.65, O 2.73, O 3.10, O 3.11, O 3.24", "cell's_moment_μB": 0, "film's_strain_energy_eV": 0.97, "atoms_within_3.6_Å_of_the_guest_xyz": "O 0.89 -0.09 -2.41; O 1.78 -1.75 -0.65; O -0.70 -1.14 2.29; O -1.85 2.00 -0.15; Si -0.81 0.38 2.82; O 0.70 1.02 2.84; O 0.56 3.05 -0.08; Si 2.15 -1.05 -2.06; Si -2.21 1.78 1.45; Si -0.82 2.98 -0.96; O -0.37 2.23 -2.33; O 0.66 -3.09 1.37; Si 0.21 1.10 -3.32"}, "hops": [{"top_eV": 2.05, "neighbours_at_the_top_Å": "O 2.57, O 2.58, O 2.65, O 2.73, O 3.10, O 3.11, O 3.24", "next_site_eV": 0.07, "neighbours_there_Å": "O 2.84, O 2.96, O 3.01, O 3.12, O 3.15, O 3.17, O 3.22, O 3.35", "guest_moves_Å": 7.4, "film's_largest_move_Å": 0.2, "lesser_sites_passed": 1}, {"top_eV": 1.65, "neighbours_at_the_top_Å": "O 2.55, O 2.63, O 2.69, O 2.70, O 2.98, O 3.37", "next_site_eV": 0.16, "neighbours_there_Å": "O 3.08, O 3.11, O 3.23, O 3.36, O 3.37", "guest_moves_Å": 6.5, "film's_largest_move_Å": 0.2}], "film's_bonds_changed_at_the_end": "none", "lasting_change_in_the_film_eV": 0.0}}, "cell 2": {"search": "137 pulls and 0 bands met 14 sites and 2 converged saddles, in 2,675 force calls, until nothing was left to try.", "barrier_eV": {"r²SCAN": 0.84, "r²SCAN+rVV10": 0.83, "PBEsol": 0.77, "HSE06": 0.85, "DD-PBE0": 0.76}, "r²SCAN": {"lowest_site": {"film's_bonds_changed": "none", "neighbours_Å": "O 2.95, O 2.95, O 3.08, O 3.08, O 3.13, O 3.14", "cell's_moment_μB": 0, "film's_strain_energy_eV": 0.21, "atoms_within_3.6_Å_of_the_guest_xyz": "O 2.42 -1.40 -0.92; O 0.89 -2.75 0.60; O -0.52 2.82 1.13; O 1.84 2.03 1.40; O -2.43 0.17 -1.97; O -3.02 0.60 0.60; O 1.30 0.10 3.23"}, "highest_top": {"distance_from_the_lowest_site_Å": 2.8, "film's_bonds_changed_since_then": "none", "neighbours_Å": "O 2.68, O 2.68, O 2.75, O 2.92, O 3.06, O 3.27, O 3.31, O 3.36", "cell's_moment_μB": 0, "film's_strain_energy_eV": 0.44, "atoms_within_3.6_Å_of_the_guest_xyz": "O -2.57 0.76 0.08; O 2.11 -0.32 1.62; O -0.12 0.79 -2.63; O -0.02 -1.45 2.53; O 2.65 -1.38 -0.65; O -1.49 2.64 -1.23; O 1.12 -1.54 -2.71; Si 3.26 -0.43 0.49; O -2.45 -0.72 2.18; Si 1.59 -1.51 2.58; Si -0.09 -0.69 -3.34; Si -3.37 -0.38 0.91; Si -2.60 2.40 -0.02; O -1.51 -1.36 -2.94; Si -0.73 2.31 -2.64"}, "hops": [{"top_eV": 0.84, "neighbours_at_the_top_Å": "O 2.68, O 2.68, O 2.75, O 2.92, O 3.06, O 3.27, O 3.31, O 3.36", "next_site_eV": 0.27, "neighbours_there_Å": "O 2.97, O 3.03, O 3.04, O 3.13", "guest_moves_Å": 9.1, "film's_largest_move_Å": 0.1, "lesser_sites_passed": 2}, {"top_eV": 0.69, "neighbours_at_the_top_Å": "O 2.69, O 2.71, O 2.72, O 2.73, O 3.19", "next_site_eV": 0.0, "neighbours_there_Å": "O 2.95, O 2.95, O 3.08, O 3.08, O 3.13, O 3.14", "guest_moves_Å": 4.0, "film's_largest_move_Å": 0.1}], "film's_bonds_changed_at_the_end": "none", "lasting_change_in_the_film_eV": 0.0}}}, "doubts": ["Some of these results are doubtful; see the notes after them."], "notes_on_the_results": {"doubts": ["In cell 1 a clearly lower chain goes 9.5 Å, so the barrier depends much on the distance that is asked."]}, "run_times": ["further relaxations at one charge, in r²SCAN at the searches' cutoff, in our DFT code, 2 runs (111 atoms): 44 to 52 s each on one H100.", "a stretch of the search for hops, in r²SCAN at the searches' cutoff, in our DFT code, 3 runs (111 atoms): 141 to 372 s each on one H100.", "single points in r²SCAN, with the search for lower states, in our DFT code, 4 runs (110 to 111 atoms): 110 to 231 s each on 8 vCPUs (AMD EPYC 9755).", "single points in r²SCAN, then r²SCAN+rVV10, then PBEsol, with the search for lower states, in our DFT code, 5 runs (111 atoms): 83 to 200 s each on 8 vCPUs (AMD EPYC 9755).", "single points in HSE06, then DD-PBE0, with the search for lower states, in our DFT code, 5 runs (111 atoms): 15 to 21 s each on one H100.", "relaxations of the film with the guest taken out, in r²SCAN at the searches' cutoff, in our DFT code, 2 runs (110 atoms): 88 to 194 s each on 4 vCPUs (AMD EPYC 9755)."]}